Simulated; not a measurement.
{"formula": "NiZnGa", "space_group": "Pmmm", "property": "optical response and colour of a metal", "method": {"name": "r²SCAN", "program": "dft", "known_error": "In our tests on 21 metals, its reflectance near 633 nm missed the measured one by 4 percentage points in the median, but by 19 to 28 in copper, TiN and AuAl₂, and in an earlier test by 38 in VN."}, "notes": ["The spectrum is that of independent particles, without local fields or spin–orbit coupling. The free electrons' damping isn't calculated, but taken as 0.1 eV. The transitions between bands are smeared by 0.1 eV, and their lifetimes, which would smooth peaks and dips, are left out.", "A reflectance is a flat surface's at normal incidence, and the colour is that of its mirror reflection in daylight. They and ε are means over polarisations. The film is free-standing and has that mean ε, and the sunlight is AM1.5G. The sphere is far smaller than the wavelength, and a value for a range is a mean over photon energy. The dip is the lowest clear local minimum from 390 to 750 nm, and its place is only rough.", "The lowest plasmon is taken as the first energy at which ε₁ rises through zero with an ε₂ under 2, or under 5 if that zero is sharp. The strongest peak of energy loss can lie far higher. Over 8 eV ε₁ often grazes zero, so the plasmon can be many eV wide, and another zero could have counted. Its energy hasn't been tested against measurement."], "structure": {"cell": {"a": 2.594, "b": 4.057, "c": 4.208}, "sites": [["Ni", "1a", 0, 0, 0], ["Zn", "1d", 0.5, 0, 0.5], ["Ga", "1f", 0.5, 0.5, 0]], "relaxed_in": "r²SCAN", "starting_structure": "a calculated one from the Alexandria database"}, "values": {"unscreened_plasma_energy_of_free_electrons_eV": 6.47, "least_unscreened_plasma_energy_over_polarisations_eV": 5.66, "polarisation_of_plasmon_and_onset": "along b", "lowest_plasmon_eV": 14.39, "interband_onset_eV": null, "reflectance_percent": {"450 nm": 36, "550 nm": 39, "633 nm": 54, "650 nm": 56}, "permittivity_at_633_nm": {"ε1": -3.7, "ε2": 9.0}, "dip_in_reflectance": {"wavelength_nm": 510, "reflectance_percent": 34}, "interband_ε2": {"0.5 eV": 26, "0.75 eV": 17, "1 eV": 17, "1.25 eV": 11, "1.5 eV": 9.6, "2 eV": 8.1, "3 eV": 13, "5 eV": 8.2}, "plasmonic_quality_−ε1/ε2_at_633_nm": 0.41, "colour_CIELAB": {"L*": 70, "a*": 12, "b*": 6, "C*": 13}, "sunlight_absorbed_by_an_opaque_piece_percent": 39, "daylight_through_a_10_nm_film_percent": 47, "width_of_hyperbolic_range_eV": 0.0, "absorption_of_a_small_sphere_in_water_um2_per_um3": {"400 to 700 nm": 21, "700 to 1350 nm": 7.1}, "mean_interband_ε2_from_800_to_2500_nm": 15}, "ground_state": {"method": "r²SCAN", "program": "dft", "energy_above_hull_meV_per_atom": 50, "magnetic_order": "none"}, "notes_on_the_results": {"notes": ["The free electrons' plasma energy is 6.47 eV (5.7 along a, 7.0 along b and 6.7 along c). The plasmon is given for light polarised along b, where the crystal conducts best. That polarisation's ε₁ first rises through zero at 2.38 eV, but with an ε₂ of 6.6 that is too damped to count as a plasmon. The lowest zero that is sharp, or has little loss, is the plasmon at 14.39 eV.", "Up to 8 eV, the mean ε₂ of the transitions between bands has local peaks of 27 at 0.5 eV and 18 at 3.4 eV. For light polarised along b, the ε₂ of the transitions between bands is already over 1 at 0.3 eV, the lowest energy that is looked at, so no onset is given. A clear window, in which it stays under 1 just above the plasmon, is looked for only where the plasmon lies under 5 eV.", "At 633 nm, by axis, ε is 0.79 + 12i along a, −7.6 + 6.9i along b and −4.3 + 7.6i along c. Depending on the polarisation, it reflects 45% along a, 66% along b and 53% along c, a contrast of 21 points.", "Between 0.5 and 5 eV, a small sphere of it in water absorbs with its most prominent peak at 2.15 eV, where its cross-section for each volume is 28 μm² per μm³ and ε is −3.4 + 6.1i for the polarisation that absorbs most. By 5 eV that cross-section has risen further, to 62. The sphere's plasmon needs ε₁ near −3.5 and a small ε₂.", "From 3.89 eV to 4.73 eV, ε₁ is negative for one polarisation and positive for another, and that is the widest of several such stretches. But to count as hyperbolic it has to be larger in size than ε₂ in both, and no such range is 0.05 eV wide. Within that stretch it comes nearest at 4.16 eV, where ε is −7.5 + 15i along a, −1.3 + 11i along b and 0.68 + 8.6i along c.", "The remaining notes are on the crystal's structure and ground state.", "Another structure of this formula, one from Alexandria in space group P4_2/mmc, lies 8 meV per atom below the crystal."]}, "run_times": {"this_property": ["r²SCAN single point with independent-particle optics (3 atoms, 1,344 k-points, 672-point k-mesh for the optics, 43 bands, k·p interpolation between the k-points): 39 s on 4 vCPUs (Intel Xeon)."]}}